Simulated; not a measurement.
{"what": "The passage of one Ta atom through monolayer 1H-MoS₂ with three empty S columns about one ring.", "series": ["Metals through monolayer 1H-MoS₂ with three empty S columns about one ring (the metal changes)", "Ta through openings in monolayer 1H-MoS₂ (the opening changes)"], "method": "Plane-wave PAW DFT in our DFT code, with a smooth cutoff about 450 eV, Gaussian smearing of 0.01 eV, a dipole correction and a search for lower electronic states at each minimum and top. Structures, and every value that names no other method, are from r²SCAN+rVV10 on Γ alone, at its own lattice constant. The values of HSE06+rVV10, rev-vdW-DF2, RPBE are single points at those structures, and not their own minima or saddles. HSE06's rVV10 has our DFT code's own fitted damping. RPBE has no dispersion. Each value under energies includes the change that r²SCAN+rVV10 gave on a Γ-centred 3×3 k-mesh. The periodic cell is neutral, with one guest, and the sheet free-standing, with no substrate, metal film or field. Energies are static, with no zero-point or thermal terms, and with collinear spin and no spin–orbit coupling.", "search": "The learned potential PET-MAD-S 1.6 proposed the structures: it dropped the atom on up to ten spots of each face (or of one, where they're alike) and put it at 16 random places in the sheet, all within 2.4 Å of the defect's middle, and relaxed 5 ways through, of which 2 had their minima relaxed in DFT. The minima and tops given here were then relaxed in r²SCAN+rVV10, with every atom free and the cell fixed, the tops by a climbing elastic band. The atom was also dropped into the widest channel in r²SCAN+rVV10 itself. The path is the lowest over all those hops, which may be joined through copies by symmetry. Hops that looked far lower than the highest weren't climbed. No search was made for a path on which one of the sheet's atoms goes on in the guest's place, so a lower route may exist. The landings and the path were chosen on the coarser k-mesh. In choosing the deepest minimum, one more within 0.15 eV of the lowest was also compared on the finer one.", "lab_check": "The barriers are unchecked, as we found no measured one for a metal's passage through a known opening. Against related measurements, mostly on supported sheets or bulk crystals, r²SCAN+rVV10 missed two of our marks. Taking a top under the free atom's energy plus 0.3 eV as passable, it gave 4 of 5 reported outcomes (3 of them inferred with DFT's help), but not the only one that was blocked, Au at bilayer silica. For K on graphene it gave a binding 46% (0.46 eV) stronger, and a height just over 7% lower, than those on graphite, against marks of 25% and 7%. It met our marks on 6 bond lengths in graphene's holes (1.2% off on average; 4 are EXAFS fits of N-doped carbon powders) and on adatoms' sites and magnetism (5 of 6 right, but not Co's site).", "known_errors": "The search can miss a lower path or minimum. A second one, with other random starts and twice the effort, moved 5 of 58 random cases' barriers by over 0.1 eV: one down by 0.4 eV (53%), and four up by 8 to 14%. Another learned potential led DFT to a barrier over 0.1 eV lower in 2 of 27 (by 4 to 5%), and to such a deeper minimum in 1 of 28 (by 7% of its binding). Cells about twice as large moved 10 barriers by 0.05 eV on average (1.5% of their mean, but 45% of the smallest), and their binding energies by up to 7%, though the cases that depend most on the k-mesh weren't among them. In 4 cases VASP, on the same structures, differed by up to 0.02 eV in the barrier (at most 8%) and up to 0.13 eV in the binding energy (29% of that one).", "definitions": "A minimum counts if the guest has pulled none of the sheet's atoms from its place and lies within 3.2 Å of the defect's axis, or else only where no other was found. A landing is the lowest such one that an atom dropped from that side relaxed into, which can lie within the sheet, or at which the proposed paths stopped at over 2.1 Å from the middle on that side, if the way from there has the same top. A barrier is the path's top over that landing, so it leaves out the energy to get away again afterwards. The binding energy is the free atom's and the empty sheet's, less that of the deepest minimum that counts, which needn't lie on the path. A height is over the sheet's middle plane, as that lies about the atom. The solid metal is bcc Ta.", "empty_sheet": {"cell": "Mo27S48", "unstrained_lattice_constant_A": 3.172, "faces_are_alike": true, "widest_straight_channel_radius_to_the_nuclei_A": 1.84, "cell_moment_muB": {"r²SCAN+rVV10": 2.0, "HSE06+rVV10": 2.0, "rev-vdW-DF2": 0.0, "RPBE": 2.0}, "highest_filled_and_lowest_empty_level_from_the_upper_vacuum_eV": {"r²SCAN+rVV10": [-5.76, -5.4], "HSE06+rVV10": [-6.04, -5.14]}, "about": "This is the lowest form that was found from starts near the plain cut. One whose atoms have hopped to other sites could be lower.", "largest_move_as_the_opening_relaxed_A": 0.34}, "free_atom_moment_muB": {"r²SCAN+rVV10": 3.0, "HSE06+rVV10": 3.0, "rev-vdW-DF2": 3.0, "RPBE": 3.0}, "outcome": "In r²SCAN+rVV10 the opening holds the atom 5.1 eV more tightly than the perfect sheet does, so getting away costs more than passing. In its deepest minimum the guest has taken the site of one Mo, which it has pushed 2.1 Å away. That minimum still counts, as that atom keeps at least half of its bonds.", "energies": {"barrier_from_above_eV": {"r²SCAN+rVV10": 2.25, "HSE06+rVV10": 2.32, "rev-vdW-DF2": 2.16, "RPBE": 2.27}, "binding_energy_eV": {"r²SCAN+rVV10": 8.22, "HSE06+rVV10": 8.25, "rev-vdW-DF2": 8.27, "RPBE": 7.29}, "top_over_the_free_atom_eV": {"r²SCAN+rVV10": -5.92, "HSE06+rVV10": -5.91, "rev-vdW-DF2": -6.16, "RPBE": -5.03}, "top_over_the_deepest_minimum_eV": {"r²SCAN+rVV10": 2.29, "HSE06+rVV10": 2.34, "rev-vdW-DF2": 2.11, "RPBE": 2.27}, "deepest_minimum_over_the_solid_metal_eV": {"r²SCAN+rVV10": 0.09}, "top_over_the_solid_metal_eV": {"r²SCAN+rVV10": 2.38}, "deepest_minimum_over_an_adatom_on_the_perfect_sheet_eV": {"r²SCAN+rVV10": -5.1, "HSE06+rVV10": -5.33, "rev-vdW-DF2": -5.11, "RPBE": -4.98}, "top_over_an_adatom_on_the_perfect_sheet_eV": {"r²SCAN+rVV10": -2.8, "HSE06+rVV10": -2.98, "rev-vdW-DF2": -2.99, "RPBE": -2.72}}, "agreement": {"barrier_from_above": "The 4 functionals span 0.16 eV (7% of r²SCAN+rVV10's value), and agree on the sign.", "binding_energy": "The 4 functionals span 0.98 eV (12% of r²SCAN+rVV10's value), and agree on the sign.", "top_over_the_free_atom": "The 4 functionals span 1.13 eV (19% of r²SCAN+rVV10's value), and agree on the sign."}, "rates": {"about": "log₁₀ of the passages a second of an atom at the upper landing, by Arrhenius's law with an assumed, and not calculated, attempt frequency of 10¹³ per second. It leaves out getting away on the far side, and the atom's leaving by easier ways.", "at_100_C": {"r²SCAN+rVV10": -17.4, "HSE06+rVV10": -18.3, "rev-vdW-DF2": -16.2, "RPBE": -17.7, "spread_in_decades": 2.2}, "at_400_C": {"r²SCAN+rVV10": -3.8, "HSE06+rVV10": -4.4, "rev-vdW-DF2": -3.2, "RPBE": -4.0, "spread_in_decades": 1.2}}, "landing_from_above": {"height_A": 1.53, "nearest_neighbours_A": {"Mo": [2.54, 2.55, 2.58], "S": [2.63]}, "guest_hirshfeld_moment_muB": 0.03, "guest_bader_charge_e": 0.81, "sheet_bonds_opened": ["Mo–Mo from 2.84 to 3.59 Å"], "largest_move_of_a_sheet_atom_A": 0.62, "cell_moment_muB": {"r²SCAN+rVV10": 1.0, "HSE06+rVV10": 1.0, "rev-vdW-DF2": 1.0, "RPBE": 1.0}, "highest_filled_and_lowest_empty_level_from_the_upper_vacuum_eV": {"r²SCAN+rVV10": [-5.46, -5.0], "HSE06+rVV10": [-5.79, -4.86]}}, "deepest_minimum": {"height_A": -0.46, "nearest_neighbours_A": {"S": [2.39, 2.44], "Mo": [2.54, 2.82, 2.84, 3.0, 3.12]}, "guest_hirshfeld_moment_muB": 0.09, "guest_bader_charge_e": 1.07, "sheet_bonds_opened": ["Mo–S from 2.31 to 4.31 Å"], "sheet_bonds_made": ["Mo–S from 4.59 to 2.67 Å"], "largest_move_of_a_sheet_atom_A": 2.06, "cell_moment_muB": {"r²SCAN+rVV10": 1.0, "HSE06+rVV10": 1.0, "rev-vdW-DF2": 1.0, "RPBE": 1.0}, "highest_filled_and_lowest_empty_level_from_the_upper_vacuum_eV": {"r²SCAN+rVV10": [-5.46, -4.97], "HSE06+rVV10": [-5.73, -4.82]}}, "top_of_the_path": {"height_A": 0.53, "nearest_neighbours_A": {"Mo": [2.38, 2.51, 2.69, 3.14, 3.31], "S": [2.54, 2.55]}, "guest_hirshfeld_moment_muB": 0.02, "guest_bader_charge_e": 0.82, "largest_move_of_a_sheet_atom_A": 1.53, "cell_moment_muB": {"r²SCAN+rVV10": 1.0, "HSE06+rVV10": 1.0, "rev-vdW-DF2": 1.0, "RPBE": 1.0}, "highest_filled_and_lowest_empty_level_from_the_upper_vacuum_eV": {"r²SCAN+rVV10": [-5.54, -5.25], "HSE06+rVV10": [-5.83, -5.19]}, "energy_of_bending_the_sheet_alone_eV": 2.8}, "path": {"about": "From above to below, in r²SCAN+rVV10, without the finer mesh. Energies count from the landing from above, and the images' include the smearing's entropy.", "steps": [{"minimum_eV": 0.0, "height_A": 1.53, "nearest_neighbours_A": {"Mo": [2.54, 2.55, 2.58], "S": [2.63]}}, {"hop": "climbed", "top_eV": 0.0, "images_height_A": [1.53, 1.53, 1.53, 1.52, 1.52], "images_eV": [0.0, 0.0, 0.0, 0.0, 0.0], "images_cell_moment_muB": [1.0, 1.0, 1.0, 1.0, 1.0]}, {"minimum_eV": 0.0, "height_A": 1.52, "nearest_neighbours_A": {"Mo": [2.55, 2.56, 2.57], "S": [2.75, 2.77]}}, {"hop": "climbed", "top_eV": 1.18, "images_height_A": [1.52, 1.64, 1.81, 1.77, 1.62, 1.53, 1.52], "images_eV": [0.0, 0.31, 1.18, 1.1, 0.8, 0.12, 0.0], "images_cell_moment_muB": [1.0, 1.0, 1.0, 1.0, 1.0, 1.0, 1.0]}, {"minimum_eV": 0.0, "height_A": 1.52, "nearest_neighbours_A": {"Mo": [2.55, 2.56, 2.57], "S": [2.75, 2.77]}}, {"hop": "climbed", "top_eV": 2.26, "images_height_A": [1.52, 1.47, 0.92, 0.53, -0.23, -0.65, -1.35, -1.52], "images_eV": [0.0, 0.46, 1.96, 2.26, 0.33, 0.17, 0.92, 0.0], "images_cell_moment_muB": [1.0, 1.0, 1.0, 1.0, 1.0, 1.0, 1.0, 1.0], "its_dips_relaxed": [{"minimum_eV": -0.03, "height_A": -0.46, "nearest_neighbours_A": {"S": [2.39, 2.44], "Mo": [2.54, 2.82, 2.84, 3.0, 3.12]}}]}, {"minimum_eV": 0.0, "height_A": -1.52, "nearest_neighbours_A": {"Mo": [2.55, 2.56, 2.57], "S": [2.75, 2.77]}}, {"hop": "a copy of another by symmetry", "top_eV": 1.18, "images_height_A": [-1.52, -1.53, -1.62, -1.77, -1.81, -1.64, -1.52], "images_eV": [0.0, 0.12, 0.8, 1.1, 1.18, 0.31, 0.0], "images_cell_moment_muB": [1.0, 1.0, 1.0, 1.0, 1.0, 1.0, 1.0]}, {"minimum_eV": 0.0, "height_A": -1.52, "nearest_neighbours_A": {"Mo": [2.55, 2.56, 2.57], "S": [2.75, 2.77]}}, {"hop": "a copy of another by symmetry", "top_eV": 0.0, "images_height_A": [-1.52, -1.52, -1.53, -1.53, -1.53], "images_eV": [0.0, 0.0, 0.0, 0.0, 0.0], "images_cell_moment_muB": [1.0, 1.0, 1.0, 1.0, 1.0]}, {"minimum_eV": 0.0, "height_A": -1.53, "nearest_neighbours_A": {"Mo": [2.54, 2.55, 2.58], "S": [2.63]}}], "crosses_this_far_from_the_axis_A": 1.6, "higher_paths_tops_eV": [2.42]}, "structures": {"about": "Cartesian positions in Å, from r²SCAN+rVV10, of the guest and of 24 of the sheet's atoms about its way.", "cell": [[14.276, 8.242, 0.0], [-14.276, 8.242, 0.0], [0.0, 0.0, 17.0]], "empty": ["Mo 4.66 -0.88 0.00", "Mo 3.05 1.74 0.00", "S -3.13 3.54 1.55", "S -3.13 3.54 -1.55", "Mo 0.00 1.65 0.00", "S 0.00 3.32 1.59", "S 0.00 3.32 -1.59", "Mo -3.07 -3.56 0.00", "S -1.51 -4.49 1.54", "S -1.51 -4.49 -1.54", "Mo 0.00 -3.51 0.00", "S 1.51 -4.49 1.54", "S 1.51 -4.49 -1.54", "Mo -1.57 -0.68 0.00", "Mo 3.07 -3.56 0.00", "Mo 1.57 -0.68 0.00", "S 2.95 -1.66 1.58", "S 2.95 -1.66 -1.58", "Mo -4.66 -0.88 0.00", "S -2.95 -1.66 1.58", "S -2.95 -1.66 -1.58", "S -4.67 0.93 1.55", "S -4.67 0.93 -1.55", "Mo -3.05 1.74 0.00"], "landing_from_above": ["Ta -1.55 0.71 1.45", "Mo 4.63 -0.86 0.02", "Mo 3.07 1.75 0.01", "S -3.18 3.60 1.52", "S -3.15 3.69 -1.64", "Mo 0.30 1.59 -0.11", "S -0.02 3.24 1.58", "S 0.00 3.41 -1.60", "Mo -3.09 -3.59 -0.02", "S -1.52 -4.49 1.54", "S -1.53 -4.53 -1.55", "Mo -0.02 -3.52 -0.02", "S 1.50 -4.48 1.55", "S 1.52 -4.51 -1.55", "Mo -1.23 -1.13 -0.26", "Mo 3.06 -3.57 0.02", "Mo 1.51 -0.70 0.02", "S 2.93 -1.67 1.61", "S 2.90 -1.67 -1.56", "Mo -4.62 -0.86 -0.03", "S -2.77 -1.62 1.52", "S -3.02 -1.76 -1.66", "S -4.68 0.94 1.53", "S -4.76 0.90 -1.63", "Mo -3.21 1.86 -0.10"], "deepest_minimum": ["Ta -1.24 -1.04 -0.32", "Mo 4.67 -0.90 -0.04", "Mo 3.10 1.70 -0.04", "S -3.23 3.62 1.56", "S -3.17 3.61 -1.60", "Mo 0.40 1.48 -0.20", "S -0.06 3.12 1.54", "S 0.00 3.36 -1.61", "Mo -3.05 -3.56 -0.03", "S -1.48 -4.47 1.52", "S -1.51 -4.52 -1.57", "Mo 0.04 -3.54 -0.07", "S 1.53 -4.51 1.51", "S 1.54 -4.55 -1.60", "Mo -1.47 0.86 1.37", "Mo 3.09 -3.62 -0.05", "Mo 1.59 -0.85 -0.10", "S 2.97 -1.73 1.54", "S 3.00 -1.74 -1.67", "Mo -4.67 -0.85 -0.01", "S -2.76 -1.50 1.53", "S -3.06 -1.73 -1.69", "S -4.78 0.94 1.56", "S -4.76 0.90 -1.62", "Mo -3.24 1.83 0.00"], "top_of_the_path": ["Ta -0.69 -1.57 0.71", "Mo 4.69 -0.90 -0.05", "Mo 3.09 1.71 -0.01", "S -3.22 3.70 1.53", "S -3.20 3.72 -1.68", "Mo 0.12 1.56 0.01", "S -0.01 3.29 1.56", "S -0.02 3.28 -1.60", "Mo -3.02 -3.59 0.11", "S -1.48 -4.61 1.58", "S -1.58 -4.54 -1.59", "Mo 0.07 -3.83 -0.07", "S 1.61 -4.62 1.52", "S 1.62 -4.63 -1.67", "Mo -1.96 0.43 0.96", "Mo 3.09 -3.63 -0.07", "Mo 1.68 -0.58 -0.10", "S 2.95 -1.70 1.51", "S 3.01 -1.73 -1.64", "Mo -4.64 -0.83 0.12", "S -2.98 -1.74 1.83", "S -2.50 -1.42 -1.07", "S -4.79 1.01 1.61", "S -4.80 0.87 -1.60", "Mo -3.39 1.99 -0.09"]}, "run_times": ["relaxation with r²SCAN+rVV10 in our DFT code (3 atoms): 6 s on 8 vCPUs (AMD EPYC).", "starting structures, relaxed by the learned potential PET-MAD-S 1.6 (75 atoms): 55 s on 4 vCPUs (AMD EPYC).", "r²SCAN+rVV10 relaxations in our DFT code, with searches for lower electronic states, 26 runs (75 to 76 atoms): 356 to 1,198 s each on 16 vCPUs (AMD EPYC, Intel Xeon).", "a search for resting places and paths, by the learned potential PET-MAD-S 1.6 (76 atoms): 1,238 s on 8 vCPUs (AMD EPYC).", "r²SCAN+rVV10 climbing elastic band in our DFT code, with a search for lower electronic states at its top, 4 runs (76 atoms): 909 to 5,241 s each on 16 vCPUs (AMD EPYC, AMD EPYC 9755, Intel Xeon).", "single points in our DFT code, with searches for lower electronic states, by r²SCAN+rVV10, rev-vdW-DF2, RPBE, 6 runs (1 to 76 atoms): 84 to 1,235 s each on 16 vCPUs (AMD EPYC, Intel Xeon, Intel Xeon 6975P-C).", "HSE06+rVV10 single point in our DFT code, started from r²SCAN+rVV10's, with searches for lower electronic states, 3 runs (76 atoms): 59 to 77 s each on one H100.", "single points in our DFT code, with searches for lower electronic states, by r²SCAN+rVV10 (75 atoms): 558 s on 16 vCPUs (Intel Xeon).", "HSE06+rVV10 single point in our DFT code, started from r²SCAN+rVV10's, with searches for lower electronic states, 2 runs (1 to 75 atoms): 16 to 61 s each on one H200.", "r²SCAN+rVV10 relaxation of the solid metal in our DFT code (1 atoms): 20 s on 8 vCPUs (AMD EPYC)."]}